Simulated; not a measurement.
{"formula": "TeO2", "space_group": "P-1", "property": "Seebeck coefficient against doping and temperature", "of": {"carriers": "holes"}, "method": {"name": "Boltzmann equation at a constant relaxation time, on r²SCAN's bands with spin–orbit coupling and without rVV10", "program": "The DFT code and BoltzTraP2 26.3.1", "known_error": "In our only tests with gaps over 1 eV in r²SCAN, on three oxides and TiCoSb, whose gaps reach 2.2 eV, it fell short of all 14 measured coefficients, typically by a third."}, "notes": ["BoltzTraP2 interpolated the bands from 443 k-points that symmetry leaves distinct, and misses further points near the edges by about 1 meV.", "Each mass is that of one parabolic band with as many holes and the same conductivity or Seebeck coefficient.", "The values without an axis are for grains of all orientations side by side. In so low a symmetry the axes are the conductivity's principal ones, which are found anew at each doping and temperature.", "While one sign of carrier conducts, the coefficient depends on how the relaxation time changes with energy, and not on its length. The second set of values has scattering in proportion to the density of states, which in doped crystals missed measurements by more, nearly always falling short, and sometimes had the wrong sign.", "The highest power factor is sought among the dopings of 10¹⁷ to 10²¹ per cm³ that give the coefficient the carriers' own sign, and leave the Fermi level within 0.5 eV of the gap.", "Doping only moves the Fermi level in the static crystal's bands, which is crude at 10²¹ per cm³. Phonon drag and polarons are left out, and whether the crystal can be so doped or so heated isn't calculated.", "The remaining notes are on the crystal's structure and ground state.", "The gap in r²SCAN+rVV10 is typically 20 to 30% too narrow, by our tests."], "structure": {"cell": {"a": 5.586, "b": 6.968, "c": 7.85, "alpha": 107.04, "beta": 93.3, "gamma": 109.71}, "sites": [["Te", "2i", 0.034, 0.0363, 0.2492], ["Te", "2i", 0.2563, 0.6741, 0.9727], ["Te", "2i", 0.3824, 0.6327, 0.4132], ["O", "2i", 0.0251, 0.3487, 0.8869], ["O", "2i", 0.0905, 0.332, 0.2644], ["O", "2i", 0.2585, 0.0039, 0.0766], ["O", "2i", 0.2809, 0.0891, 0.4495], ["O", "2i", 0.382, 0.5144, 0.629], ["O", "2i", 0.4724, 0.6759, 0.1706]], "relaxed_in": "r²SCAN+rVV10", "starting_structure": "a calculated one from the Materials Project"}, "values": {"net_doping_per_cm3": [1e+18, 1e+19, 1e+20, 1e+21], "seebeck_coefficient_microvolt_per_K": {"300 K": [710, 512, 317, 136], "600 K": [766, 568, 370, 169], "900 K": [786, 587, 388, 186]}, "seebeck_coefficient_with_scattering_by_density_of_states_microvolt_per_K": {"300 K": [630, 432, 242, 104], "600 K": [747, 549, 353, 171], "900 K": [791, 592, 394, 201]}, "seebeck_coefficient_by_axis_microvolt_per_K": {"best conducting": {"300 K": [702, 504, 308, 126], "600 K": [757, 559, 360, 160], "900 K": [778, 580, 381, 178]}, "second": {"300 K": [722, 524, 330, 154], "600 K": [781, 583, 384, 183], "900 K": [797, 599, 400, 197]}, "third": {"300 K": [715, 517, 321, 136], "600 K": [765, 566, 368, 166], "900 K": [782, 584, 385, 182]}}, "conductivity_over_relaxation_time_1e18_per_ohm_m_s": {"300 K": [0.01, 0.1, 1.0, 8.8], "600 K": [0.0076, 0.076, 0.75, 6.9], "900 K": [0.0061, 0.061, 0.6, 5.6]}, "conductivity_over_relaxation_time_by_axis_1e18_per_ohm_m_s": {"best conducting": {"300 K": [0.018, 0.18, 1.7, 15], "600 K": [0.012, 0.12, 1.2, 11], "900 K": [0.0094, 0.094, 0.93, 8.4]}, "second": {"300 K": [0.0096, 0.096, 0.94, 8.7], "600 K": [0.008, 0.08, 0.79, 7.5], "900 K": [0.0068, 0.068, 0.67, 6.4]}, "third": {"300 K": [0.0037, 0.037, 0.36, 3.1], "600 K": [0.0027, 0.027, 0.27, 2.4], "900 K": [0.0022, 0.022, 0.21, 1.9]}}, "fermi_level_below_the_valence_band_top_eV": {"300 K": [-0.15, -0.09, -0.03, 0.05], "600 K": [-0.36, -0.24, -0.12, 0.02], "900 K": [-0.58, -0.4, -0.22, -0.03]}, "conductivity_mass_in_electron_masses": {"300 K": [2.7, 2.7, 2.8, 3.2], "600 K": [3.7, 3.7, 3.7, 4.1], "900 K": [4.6, 4.6, 4.7, 5.1]}, "seebeck_mass_in_electron_masses": {"300 K": [5.3, 5.3, 5.4, 5.3], "600 K": [4.1, 4.1, 4.1, 3.6], "900 K": [3.2, 3.2, 3.2, 2.8]}, "highest_power_factor_over_relaxation_time_1e10_W_per_m_K2_s": {"300 K": 17, "600 K": 20, "900 K": 19}, "doping_at_that_power_factor_per_cm3": {"300 K": 7e+20, "600 K": 8e+20, "900 K": 9e+20}, "seebeck_coefficient_at_that_power_factor_microvolt_per_K": {"300 K": 165, "600 K": 193, "900 K": 200}, "gap_of_these_bands_eV": 3.01}, "ground_state": {"method": "r²SCAN+rVV10", "program": "dft", "energy_above_hull_meV_per_atom": 31, "magnetic_order": "none"}, "notes_on_the_results": {"notes": ["The bands have a gap of 3.01 eV, against a gap of 3.05 eV without spin–orbit coupling.", "Within 0.3 eV of their top, the valence bands have maxima at a point near k = (0.31, 0.37, −0.27) (2 valleys) and at Γ (one valley, 0.24 eV lower). Here k is in the reciprocal axes of the conventional cell. Valleys with a barrier of under 15 meV between them count as one.", "The remaining notes are on the crystal's structure and ground state.", "The crystal lies 31 meV per atom above another structure of this formula, a measured one (COD 1530871) in space group P4_32_12, whose strongest bonds, judged by their lengths, form a three-dimensional network."]}, "run_times": {"this_property": ["r²SCAN single point (18 atoms, 48 k-points): 16 s on 4 vCPUs (AMD EPYC).", "r²SCAN single point (18 atoms, 140 k-points): 22 s on 16 vCPUs (Intel Xeon).", "r²SCAN single point with band energies, 3 runs (18 atoms, 48 k-points): from 8 s (bands at 45 k-points) to 14 s (bands at 156 k-points) on 16 vCPUs (AMD EPYC), summing to 34 s.", "r²SCAN+SOC single point with band energies, 4 runs (18 atoms, 48 k-points): from 37 s (bands at 71 k-points) to 70 s (bands at 153 k-points) on 16 vCPUs (AMD EPYC), summing to 3.7 min.", "BoltzTraP2, band interpolation and Boltzmann transport (18 atoms, 10 bands, 443 irreducible k-points): 7 s on 4 vCPUs (Intel Xeon).", "BoltzTraP2, band interpolation and search for valleys (18 atoms, 10 bands, 443 irreducible k-points): 4 s on 4 vCPUs (Intel Xeon).", "Together these used 76 vCPU-minutes."]}}